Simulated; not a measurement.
{"formula": "Y3In3USe8", "space_group": "R-3m", "property": "Bader charges", "method": {"name": "r²SCAN+rVV10, with Bader's analysis of the density", "program": "our DFT code", "known_error": "In our tests on over 100 crystals, our DFT code's and VASP's mean charges of an element differed by 0.01 e in the median, and by about 0.3 e at most, in perchlorates, where our DFT code's match a calculation with all the electrons."}, "notes": ["Sites are numbered by element in the order of the structure's list, and are given only where an element's atoms differ by 0.05 e or more.", "A Bader charge is not an oxidation state: in a salt it's usually smaller, and in an alloy it also counts how the atoms share the space.", "Our own script averages the atoms' charges, and gives any maximum of the density on a bond between two like atoms of a non-metal or metalloid to those atoms.", "The values leave out spin–orbit coupling.", "The remaining notes are on the crystal's structure and ground state.", "A partly filled 5f shell has several states in r²SCAN, and a calculation can end in one that is up to 0.1 eV per atom above the lowest, with another gap and another ranking of the magnetic orders.", "The ground state's moments on uranium are the spins alone, without the orbital moments that spin–orbit coupling brings. The real moments on uranium, and their order, may be quite different, or they may vanish.", "r²SCAN puts the filled 5f levels of uranium too high and the empty ones too low, so the real gap may be much wider than r²SCAN's.", "r²SCAN+rVV10 can choose the wrong magnetic order, or give one to a crystal that really has none."], "caution": "The crystal's structure or ground state is in some doubt; see the notes after the results.", "structure": {"cell": {"a": 8.224, "c": 22.948}, "sites": [["Y", "9d", 0.5, 0, 0.5], ["In", "9e", 0.5, 0, 0], ["U", "3b", 0, 0, 0.5], ["Se", "6c", 0, 0, 0.2364], ["Se", "18h", 0.1655, 0.8345, 0.5696]], "relaxed_in": "r²SCAN+rVV10", "starting_structure": "a calculated one from the Alexandria database"}, "values": {"mean_charges_e": {"Y": 1.94, "In": 0.66, "U": 1.96, "Se": -1.22}, "charges_of_unlike_sites_e": {"Se1": -1.29, "Se2": -1.2}, "mean_basin_volumes_Å3": {"Y": 15.3, "In": 29.7, "U": 20.6, "Se": 35.7}}, "ground_state": {"method": "r²SCAN+rVV10", "program": "our DFT code", "energy_above_hull_meV_per_atom": 58, "magnetic_order": "antiferromagnetic"}, "notes_on_the_results": {"notes": ["The remaining notes are on the crystal's structure and ground state.", "A distortion to a lower symmetry strains the crystal by up to 0.3%, which is averaged out in the structure that is given.", "The ground state's band edges weren't searched for again with spin–orbit coupling, so its gap with that may be too wide."]}, "run_times": {"this_property": ["Our DFT code, r²SCAN+rVV10 single point with Bader charges, with its SCF unconverged (30 atoms, 48 k-points, spin-polarised): 15 min on 16 vCPUs (Intel Xeon).", "Our DFT code, r²SCAN+rVV10 single point with Bader charges (30 atoms, 48 k-points, spin-polarised): 37 min on 32 vCPUs (Intel Xeon).", "Together these used 24 vCPU-hours."]}}